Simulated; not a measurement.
{"formula": "CsK4CuSb2", "space_group": "R-3m", "property": "orbital make-up of the electronic states", "method": {"name": "r²SCAN+rVV10, with Löwdin's projections of the states", "program": "our DFT code", "known_error": "In our tests on 61 crystals, our DFT code and VASP agreed within 0.05 eV on a centre and 1 point on a share nine times in ten, but another choice of orbitals often changes a share by 10 to 60% of itself, and typically moves a centre by 0.1 eV, or by 0.3 for an early metal's d and 0.7 for a metal's p."}, "notes": ["Our DFT code projects the states on free atoms' orbitals, made orthogonal by Löwdin's method, and our own script averages over energy, so counts and shares are approximate.", "A shell's centre is the mean energy of the middle 80% of its filled states, over all its element's atoms, and its marks are the means around their 10% and 90% points. Its count includes its share of the bonds, so a formally empty shell has one too.", "The shares of the highest filled and the lowest empty state are means over any states that are degenerate with them. Those within 0.3 eV can differ, since a flatter band nearby can outweigh that state.", "The empty d shell of Cs isn't projected on, so the other atoms' shares take in part of that weight.", "These states are calculated without spin–orbit coupling, which would split Cs 5p and Sb 5p.", "The remaining notes are on the crystal's structure and ground state.", "The gap in r²SCAN+rVV10 is typically 20 to 30% too narrow, by our tests.", "With spin–orbit coupling a gap in r²SCAN+rVV10 is usually too narrow, so it needn't be nearer the real one than the gap without."], "caution": "Some of these results are doubtful; see the notes after them.", "structure": {"cell": {"a": 5.956, "c": 28.377}, "sites": [["Cs", "3a", 0, 0, 0], ["K", "6c", 0, 0, 0.1374], ["K", "6c", 0, 0, 0.2821], ["Cu", "3b", 0, 0, 0.5], ["Sb", "6c", 0, 0, 0.4131]], "relaxed_in": "r²SCAN+rVV10", "starting_structure": "a calculated one from the Open Quantum Materials Database"}, "values": {"filled_shells": {"Cs 5p": {"electrons_per_atom": 6.0, "centre_eV": -10.12, "lower_mark_eV": -10.2, "upper_mark_eV": -10.1}, "K 3p": {"electrons_per_atom": 6.0, "centre_eV": -15.08, "lower_mark_eV": -15.3, "upper_mark_eV": -14.9}, "Cu 3d": {"electrons_per_atom": 9.8, "centre_eV": -1.99, "lower_mark_eV": -2.4, "upper_mark_eV": -1.4}, "Sb 5s": {"electrons_per_atom": 1.7, "centre_eV": -8.05, "lower_mark_eV": -8.3, "upper_mark_eV": -6.9}, "Sb 5p": {"electrons_per_atom": 4.7, "centre_eV": -1.04, "lower_mark_eV": -2.6, "upper_mark_eV": -0.2}}, "shares_within_0.3_eV_of_the_valence_band_top_percent": {"Sb 5p": 77, "Cu 3d": 14, "the rest": 9}, "shares_within_0.3_eV_of_the_conduction_band_bottom_percent": {"Sb 5s": 10, "Sb 5p": 9, "Cu 3d": 2, "the rest": 78}, "shares_of_the_highest_filled_state_percent": {"Sb 5p": 82, "Cu 3d": 13, "the rest": 5}, "shares_of_the_lowest_empty_state_percent": {"Sb 5s": 28, "Cu 3d": 7, "Sb 5p": 3, "the rest": 62}}, "ground_state": {"method": "r²SCAN+rVV10", "program": "our DFT code", "energy_above_hull_meV_per_atom": 10, "magnetic_order": "none"}, "notes_on_the_results": {"notes": ["Energies are from the valence-band top, and states are counted down to −12 eV, or −17 for Cs 5p, K 3p, Sb 5s and Sb 5p. A shell may have gaps between its marks, so its centre is a mean and needn't be a level. Weight in a distant band can pull a mark far out, and the centre too.", "The highest energy at which Cs 5p holds most of the states is −10.08 eV, and the next band begins 1.65 eV above that. The highest energy at which K 3p holds most of the states is −14.93 eV, and the next band begins 4.70 eV above that.", "The rest of the states lies in shells that aren't named, such as most elements' outer s, or in no orbital, as between the atoms. At the conduction-band bottom it is so large that the named shells are a poor description. Most metals' empty p shells aren't projected on, so their neighbours' counts and shares take in part of that weight."]}, "run_times": {"this_property": ["Our DFT code, r²SCAN+rVV10 single point with density of states (8 atoms, 5×5×5 k-mesh, 11×11×11 k-mesh for the density of states): 21 s on 16 vCPUs (Intel Xeon)."]}}